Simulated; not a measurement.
{"formula": "Pt2PdGa", "space_group": "P4/mmm", "property": "relaxed structure and formation energy", "method": {"name": "r²SCAN", "program": "our DFT code", "known_error": "On alloys and other crystals with few anions or none in our tests, it missed measured formation enthalpies by 0.05 eV per atom and volumes by 1.5% on average. Its competing phases and elements may have used any of our builds. Put on one zero, their energies agreed within 0.13 meV per atom in nine of ten, but about one magnetic run in fifty ended in another state."}, "notes": ["A learned potential took the relaxation's first steps, and DFT finished it. No distortion of lower symmetry was looked for, except any that an order of spins or orbitals brings, so the crystal may be unstable against one.", "The values with spin–orbit coupling rest on a further run, with no atom moved. All the others leave it out. In our tests on six compounds, our DFT code and VASP differed by 0.01 eV per atom on average in the coupling's effect on the formation energy.", "The hull is built from a list of measured and predicted phases of these elements, in the same method. Most of those were relaxed by a learned potential and then loosely by DFT, which in a few left the potential's cell as it was.", "In our tests the cohesive energies of 22 transition metals missed by 0.4 eV per atom on average, and a compound carries its elements' errors in proportion.", "The states at the Fermi level are averaged over about 0.1 eV.", "The formation energy is relative to fcc Pt, fcc Pd (ferromagnetic in r²SCAN, unlike the real metal; the moments lower that metal by about 10 meV per Pd atom) and α-Ga."], "structure": {"cell": {"a": 3.916, "c": 3.867}, "sites": [["Pt", "2e", 0, 0.5, 0.5], ["Pd", "1a", 0, 0, 0], ["Ga", "1c", 0.5, 0.5, 0]], "relaxed_in": "r²SCAN", "before_relaxation": {"source": "a calculated one from the Alexandria database", "space_group": "P4/mmm", "cell": {"a": 3.945, "c": 3.919}, "sites": [["Pt", "2e", 0, 0.5, 0.5], ["Pd", "1a", 0, 0, 0], ["Ga", "1c", 0.5, 0.5, 0]]}}, "values": {"formation_energy_eV_per_atom": -0.456, "energy_above_hull_meV_per_atom": 33, "cohesive_energy_eV_per_atom": 5.03, "band_gap_eV": 0.0, "states_at_fermi_level_per_eV_per_atom": 0.86, "unenhanced_sommerfeld_coefficient_mJ_per_K2_per_mol_of_atoms": 2.02, "density_g_per_cm3": 15.86, "volume_Å3_per_atom": 14.83, "magnetic_order": "none", "formation_energy_with_spin_orbit_eV_per_atom": -0.441, "band_gap_with_spin_orbit_eV": 0.0, "states_at_fermi_level_with_spin_orbit_per_eV_per_atom": 0.71, "dimensions_of_bonding": 3, "is_polar": false, "nearest_neighbours_Å": {"Pt–Ga": 2.75, "Pt–Pd": 2.75}, "neighbours": {"Pt": "4 Pd at 2.75 Å, 4 Ga at 2.75 Å and 4 Pt at 2.77 Å [cuboctahedron]", "Pd": "8 Pt at 2.75 Å and 4 Ga at 2.77 Å [cuboctahedron]", "Ga": "8 Pt at 2.75 Å and 4 Pd at 2.77 Å [cuboctahedron]"}, "shortest_distances_of_other_pairs_Å": {"Pd–Pd": 3.87, "Ga–Ga": 3.87}, "lowest_mixture_of_other_formulas": [{"formula": "Pt3Ga", "space_group": "P4/mbm", "share_of_atoms": 0.636, "formation_energy_eV_per_atom": -0.48, "structure_is_from": "the Materials Project"}, {"formula": "Pd13Ga5", "space_group": "C2/m", "share_of_atoms": 0.327, "formation_energy_eV_per_atom": -0.558, "structure_is_from": "the Materials Project"}, {"formula": "Pd3Pt5", "space_group": "R-3m", "share_of_atoms": 0.036, "formation_energy_eV_per_atom": -0.036, "structure_is_from": "Alexandria"}], "energy_above_that_mixture_meV_per_atom": 33}, "notes_on_the_results": {"notes": ["Another structure of this formula, one from Alexandria in space group Fmmm, lies 31 meV per atom below the crystal. That structure has a formation energy of −0.487 eV per atom and 14.9 Å³ per atom, and is listed with 8 atoms in its primitive cell. On its own mesh of k-points, that structure's gap is zero in r²SCAN.", "No lower state came from starting with parallel or opposed spins."]}, "run_times": {"relaxation_and_ground_state": ["The learned potential PET-MAD, first guess at the structure, which DFT may not use (4 atoms): 10 s on 4 vCPUs (Intel Xeon).", "Our DFT code, r²SCAN single point, 16 runs: from 5 s (4 atoms, 600 k-points, light settings) to 19 s (8 atoms, 320 k-points, spin-polarised, light settings) on 4 vCPUs (Intel Xeon), summing to 2.9 min.", "Our DFT code, r²SCAN relaxation (4 atoms, 600 k-points, 6 steps): 10 s on 4 vCPUs (Intel Xeon).", "Our DFT code, r²SCAN relaxation (4 atoms, 3,528 k-points, 7 steps): 14 s on 16 vCPUs (AMD EPYC).", "Our DFT code, r²SCAN single point with band energies (4 atoms, 686 k-points, bands at 333 k-points): 11 s on 4 vCPUs (Intel Xeon).", "Our DFT code, r²SCAN single point with density of states (4 atoms, 2,304 k-points): 15 s on 4 vCPUs (Intel Xeon).", "Our DFT code, r²SCAN+SOC single point with density of states (4 atoms, 2,304 k-points): 16 s on 16 vCPUs (Intel Xeon).", "Together these used 23 vCPU-minutes."]}}